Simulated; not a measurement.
{"material": "amorphous SiO₂/largely crystalline HfO₂ with an oxide layer of 50% Dy and 50% Li", "family": "dipole layers between amorphous silica and largely crystalline hafnia", "design": {"dopant": "Li", "codopant": "Dy", "share": 50}, "added_cations_1e14_per_cm2": {"Dy": 3.63, "Li": 3.63}, "method": "Learned potentials made this structure. NEP89 quenched the two films, and PET-MAD relaxed them, and then, with every mass set to 25 u, melted the middle of the stack at 5000 K, held it at 3200 K for 4.5 ps, cooled it to 1400 K in 9 ps and then to 100 K, and relaxed it. r²SCAN in our DFT code at 500 eV (PAW, Γ point, dipole correction) then relaxed it for up to 12 steps, towards 0.12 eV/Å. Atoms tagged 0 stayed where the potentials put them, and those tagged 2 moved as one body. The undoped stacks' and crystalline oxides' values were calculated beforehand in our DFT code, with the same PAW files. A threshold shift is the vacuum step of a blank, which is the same stack with a layer of HfO₂, less this stack's. The learned potential is poor for open 4f shells, so it melted Y in place of Dy, and only the DFT relaxation tells the two apart. There Dy is trivalent, with its 4f electrons held in the core, so their levels are left out of the gap.", "check_against_measurements": "This method missed its check: for six elements, differences between mean shifts were 0.32 V off, where 0.25 was allowed and predicting no change gives 0.44. That supports a large change's direction, and not its size. The other quantities are unchecked. Measured with Dy alone, in other stacks: about −0.25 V from a 1 nm cap, of which an unknown share reached the interface (Van Elshocht et al., Journal of Vacuum Science and Technology B 27, 209, 2009). No measured shift was compared for Li.", "limits": "There is no silicon channel, gate metal or fixed charge, and the layer was put at the interface by hand. The potentials have no explicit long-range electrostatics. PET-MAD's energies favour large dipoles more than r²SCAN's do, so it probably exaggerates differences between layers. The slab's free faces can set its gap. The melt's height is fixed by an assumed volume for each oxide, which the added thickness mostly repeats.", "note": "This is one small glass. Its step scatters from glass to glass by 0.6 to 1.2 V, depending on the layer, so only the mean of many is a prediction. A state's shares are as our DFT code divides it among the atoms, and another division would give other shares.", "caution": "Some of these results are doubtful; see the notes after them.", "zero_of_the_shifts": "The blank only adds HfO₂ to HfO₂, which should shift nothing, yet its vacuum step lies 0.26 ± 0.05 V from that of the stack with no layer, for an unknown cause. So the zero of these shifts is unsure by about that much, and those from the blank were mostly more negative than the measured ones.", "threshold_shift_of_all_cells_V": {"mean": -0.614, "standard_error": 0.071, "cells": 128, "mean_from_the_stack_with_no_layer": -0.349}, "r2SCAN": {"vacuum_step_hafnia_less_silica_eV": -0.39, "slab_gap_eV": 3.746, "highest_filled_state_shares": {"O": 0.95, "Si": 0.0, "Hf": 0.04, "Li": 0.0, "Dy": 0.01}, "lowest_empty_state_shares": {"O": 0.52, "Si": 0.02, "Hf": 0.44, "Li": 0.01, "Dy": 0.01}, "threshold_shift_V": -1.435, "largest_force_left_eV_per_angstrom": 0.08, "dopants": {"Dy": {"effective_coordination_number": 5.57, "oxygen_bond_angstrom": 2.293, "share_of_its_oxygens_on_Si": 0.29, "share_of_its_oxygens_on_Hf": 0.71}, "Li": {"effective_coordination_number": 3.1, "oxygen_bond_angstrom": 2.015, "share_of_its_oxygens_on_Si": 0.87, "share_of_its_oxygens_on_Hf": 0.27}}, "Si_O_Si_bridges": 44, "oxygens_on_one_Si": 9, "O_O_bonds": 0}, "structure_from_the_learned_potentials": {"cell_angstrom": [10.5, 10.5, 28.0], "elements": "O Si O O O O O O Si Si O O O Si O O O Si O O Si O O O Si Si O Si Si Si Si O O O O O O Si Si O Si O Si O O O O O Si Si O O O Si O O O Si O O Si O Si O O Si Si O O O O O Hf O O O Hf O O O O O O O O O Hf O Hf O O O O O O O Hf O O O O O Hf O Hf O O O Hf O Hf Hf Hf O O O Hf O Hf Hf O O O Hf Hf O Hf O Hf O O Hf O O O Hf O Hf Hf Hf O Hf O O Li Dy O Li Dy O Li O Dy Li O O Dy O O O", "tags": "1100001100011111010100011011000110001000100101011100010010010101011010002121112222112222121221221112211112122222121211112112212221221111121221111111111111111111", "positions_angstrom": [[8.871, 7.186, 11.817], [0.771, 1.648, 9.259], [7.84, 9.416, 5.536], [8.157, 5.403, 7.325], [1.144, 0.239, 5.783], [3.814, 4.537, 5.523], [5.157, 6.058, 9.905], [6.827, 0.752, 9.567], [5.002, 1.686, 6.058], [2.759, 5.348, 6.486], [5.724, 2.92, 5.312], [5.266, 2.611, 10.253], [5.545, 8.75, 10.179], [3.454, 8.798, 12.939], [4.727, 8.636, 13.891], [6.003, 6.805, 12.156], [7.448, 3.324, 8.834], [10.498, 3.745, 10.454], [1.737, 1.59, 7.905], [3.623, 7.754, 11.58], [8.158, 5.497, 5.698], [0.932, 2.723, 5.585], [3.029, 6.828, 5.904], [9.449, 4.787, 9.695], [9.104, 8.514, 11.028], [9.995, 9.21, 8.588], [10.368, 8.424, 9.984], [2.338, 0.914, 11.73], [6.322, 9.556, 6.102], [4.019, 7.942, 6.52], [8.679, 4.283, 8.376], [4.777, 4.482, 11.966], [9.996, 10.28, 14.393], [1.177, 5.092, 6.385], [6.14, 9.698, 7.72], [0.122, 8.522, 5.54], [1.02, 1.034, 12.68], [4.744, 5.787, 8.382], [5.435, 4.437, 5.767], [9.903, 0.354, 8.638], [5.919, 5.297, 12.814], [5.652, 0.36, 5.442], [0.051, 3.935, 6.162], [7.436, 4.683, 12.782], [9.838, 3.474, 7.557], [3.166, 2.329, 11.873], [8.956, 8.503, 7.576], [1.692, 0.61, 10.242], [9.974, 0.436, 12.92], [6.222, 2.208, 9.007], [4.578, 7.365, 7.957], [5.369, 8.294, 5.688], [9.338, 4.465, 5.209], [5.071, 7.358, 10.942], [8.583, 6.984, 5.298], [2.973, 9.179, 6.429], [1.342, 3.259, 9.681], [1.333, 9.26, 6.386], [5.412, 1.902, 7.603], [5.575, 2.354, 13.091], [9.041, 8.372, 5.954], [3.358, 10.233, 12.077], [1.845, 1.586, 6.285], [8.001, 9.034, 9.874], [5.596, 4.886, 7.329], [4.748, 2.862, 11.809], [6.581, 9.632, 9.298], [3.397, 1.702, 5.875], [9.025, 1.715, 13.059], [3.217, 5.222, 8.069], [0.969, 8.95, 7.943], [6.674, 5.241, 5.068], [6.426, 7.852, 22.506], [9.937, 4.186, 14.515], [10.383, 6.113, 22.879], [1.22, 6.161, 18.792], [7.886, 2.829, 17.581], [9.152, 2.802, 19.27], [2.324, 9.61, 22.926], [5.129, 9.601, 22.875], [2.643, 4.354, 21.102], [10.424, 4.365, 20.916], [4.348, 9.602, 19.142], [3.857, 2.658, 19.319], [2.325, 6.104, 22.92], [7.899, 0.855, 21.115], [6.425, 0.852, 22.502], [7.571, 9.606, 22.932], [0.15, 4.208, 18.831], [10.43, 0.856, 20.919], [4.188, 7.273, 16.972], [10.375, 2.617, 22.87], [2.649, 0.854, 21.111], [9.66, 7.274, 17.011], [5.18, 7.846, 20.917], [7.902, 7.859, 21.121], [2.711, 5.924, 17.428], [6.663, 8.007, 17.421], [5.359, 5.337, 14.342], [5.172, 4.351, 20.909], [2.319, 2.608, 22.921], [1.162, 2.441, 18.672], [5.242, 4.359, 18.802], [9.399, 9.594, 19.3], [4.836, 1.054, 18.744], [10.432, 7.87, 20.926], [0.977, 1.294, 16.372], [7.896, 4.36, 21.109], [3.763, 6.103, 21.392], [7.566, 2.606, 22.921], [9.014, 6.109, 21.405], [1.175, 4.358, 22.499], [10.375, 5.634, 15.857], [5.178, 0.848, 20.914], [1.617, 6.734, 15.98], [5.128, 6.097, 22.871], [5.174, 7.72, 18.719], [10.158, 6.816, 14.224], [10.439, 7.876, 18.786], [7.805, 6.254, 17.565], [5.124, 2.604, 22.868], [0.884, 9.377, 17.705], [3.937, 4.291, 17.19], [1.181, 7.859, 22.509], [1.176, 0.858, 22.504], [3.889, 6.04, 19.238], [3.765, 9.605, 21.398], [7.571, 6.102, 22.93], [9.009, 2.61, 21.396], [6.365, 2.331, 18.758], [10.381, 9.617, 22.89], [3.76, 2.605, 21.391], [7.446, 2.523, 15.595], [9.239, 4.467, 17.288], [6.379, 6.078, 19.093], [9.309, 5.51, 12.982], [9.403, 9.921, 11.792], [6.421, 4.353, 22.497], [0.036, 0.662, 18.378], [9.018, 9.609, 21.41], [2.65, 7.857, 21.114], [2.438, 2.562, 16.762], [1.281, 4.36, 16.928], [9.151, 6.202, 19.287], [7.446, 2.657, 13.261], [9.628, 1.966, 15.201], [3.006, 3.028, 14.938], [2.086, 3.275, 13.347], [5.74, 7.36, 15.328], [4.228, 1.503, 16.905], [1.851, 9.076, 9.913], [9.903, 2.191, 10.254], [0.723, 8.685, 15.33], [8.705, 0.835, 10.154], [7.677, 6.31, 15.583], [0.145, 4.428, 11.898], [5.223, 3.243, 15.282], [9.015, 1.147, 17.22], [6.585, 4.431, 17.272], [2.055, 8.668, 13.689]]}, "structure_after_r2SCAN": {"cell_angstrom": [10.5, 10.5, 28.0], "elements": "O Si O O O O O O Si Si O O O Si O O O Si O O Si O O O Si Si O Si Si Si Si O O O O O O Si Si O Si O Si O O O O O Si Si O O O Si O O O Si O O Si O Si O O Si Si O O O O O Hf O O O Hf O O O O O O O O O Hf O Hf O O O O O O O Hf O O O O O Hf O Hf O O O Hf O Hf Hf Hf O O O Hf O Hf Hf O O O Hf Hf O Hf O Hf O O Hf O O O Hf O Hf Hf Hf O Hf O O Li Dy O Li Dy O Li O Dy Li O O Dy O O O", "tags": "1100001100011111010100011011000110001000100101011100010010010101011010002121112222112222121221221112211112122222121211112112212221221111121221111111111111111111", "positions_angstrom": [[8.721, 7.186, 11.714], [0.726, 1.641, 9.23], [7.84, 9.416, 5.536], [8.157, 5.403, 7.325], [1.144, 0.239, 5.783], [3.814, 4.537, 5.523], [5.143, 6.1, 9.901], [6.778, 0.781, 9.578], [5.002, 1.686, 6.058], [2.759, 5.348, 6.486], [5.724, 2.92, 5.312], [5.212, 2.679, 10.213], [5.493, 8.804, 10.183], [3.273, 8.858, 12.838], [4.528, 8.706, 13.797], [5.839, 6.88, 12.177], [7.448, 3.324, 8.834], [10.483, 3.744, 10.435], [1.737, 1.59, 7.905], [3.482, 7.834, 11.454], [8.158, 5.497, 5.698], [0.932, 2.723, 5.585], [3.029, 6.828, 5.904], [9.44, 4.808, 9.69], [9.029, 8.53, 10.986], [9.995, 9.21, 8.588], [10.331, 8.425, 9.988], [2.224, 0.98, 11.692], [6.322, 9.556, 6.102], [4.019, 7.942, 6.52], [8.679, 4.283, 8.376], [4.615, 4.551, 11.899], [9.832, 10.373, 14.315], [1.177, 5.092, 6.385], [6.14, 9.698, 7.72], [0.122, 8.522, 5.54], [0.89, 1.104, 12.614], [4.744, 5.787, 8.382], [5.435, 4.437, 5.767], [9.903, 0.354, 8.638], [5.771, 5.339, 12.76], [5.652, 0.36, 5.442], [0.051, 3.935, 6.162], [7.282, 4.726, 12.671], [9.838, 3.474, 7.557], [3.038, 2.4, 11.776], [8.956, 8.503, 7.576], [1.615, 0.601, 10.214], [9.849, 0.507, 12.838], [6.197, 2.237, 9.009], [4.578, 7.365, 7.957], [5.369, 8.294, 5.688], [9.338, 4.465, 5.209], [4.97, 7.418, 10.913], [8.583, 6.984, 5.298], [2.973, 9.179, 6.429], [1.311, 3.255, 9.648], [1.333, 9.26, 6.386], [5.412, 1.902, 7.603], [5.412, 2.429, 13.037], [9.041, 8.372, 5.954], [3.258, 10.316, 12.041], [1.845, 1.586, 6.285], [7.962, 9.063, 9.82], [5.596, 4.886, 7.329], [4.611, 2.932, 11.741], [6.537, 9.666, 9.3], [3.397, 1.702, 5.875], [8.875, 1.772, 12.928], [3.217, 5.222, 8.069], [0.969, 8.95, 7.943], [6.674, 5.241, 5.068], [6.193, 7.991, 22.333], [9.748, 4.247, 14.42], [10.149, 6.253, 22.707], [1.002, 6.274, 18.624], [7.694, 2.961, 17.431], [8.938, 2.933, 19.11], [2.091, 9.749, 22.754], [4.896, 9.74, 22.703], [2.41, 4.494, 20.93], [10.19, 4.505, 20.743], [4.132, 9.73, 18.962], [3.642, 2.779, 19.132], [2.092, 6.243, 22.748], [7.665, 0.995, 20.942], [6.191, 0.992, 22.33], [7.337, 9.745, 22.76], [-0.035, 4.308, 18.688], [10.196, 0.996, 20.746], [4.011, 7.362, 16.798], [10.142, 2.756, 22.697], [2.415, 0.994, 20.939], [9.498, 7.406, 16.826], [4.946, 7.986, 20.745], [7.668, 7.999, 20.949], [2.527, 6.026, 17.275], [6.47, 8.129, 17.253], [5.201, 5.375, 14.28], [4.939, 4.491, 20.737], [2.085, 2.748, 22.749], [0.959, 2.556, 18.552], [5.045, 4.487, 18.641], [9.189, 9.719, 19.122], [4.642, 1.181, 18.588], [10.198, 8.01, 20.754], [0.777, 1.406, 16.262], [7.662, 4.5, 20.937], [3.53, 6.243, 21.22], [7.333, 2.745, 22.748], [8.78, 6.249, 21.233], [0.942, 4.497, 22.326], [10.198, 5.732, 15.732], [4.945, 0.987, 20.742], [1.447, 6.82, 15.817], [4.895, 6.236, 22.699], [4.967, 7.854, 18.544], [10.015, 6.854, 14.063], [10.241, 7.998, 18.631], [7.612, 6.38, 17.405], [4.89, 2.744, 22.696], [0.711, 9.482, 17.56], [3.756, 4.405, 17.03], [0.948, 7.999, 22.337], [0.942, 0.998, 22.331], [3.674, 6.176, 19.069], [3.531, 9.744, 21.225], [7.338, 6.242, 22.758], [8.775, 2.749, 21.223], [6.159, 2.469, 18.592], [10.147, 9.757, 22.718], [3.526, 2.745, 21.219], [7.264, 2.609, 15.447], [9.055, 4.583, 17.146], [6.164, 6.213, 18.92], [9.178, 5.512, 12.874], [9.31, 9.946, 11.737], [6.188, 4.493, 22.325], [-0.169, 0.778, 18.241], [8.784, 9.749, 21.237], [2.416, 7.996, 20.942], [2.251, 2.669, 16.623], [1.104, 4.458, 16.799], [8.921, 6.367, 19.111], [7.272, 2.684, 13.216], [9.446, 2.05, 15.089], [2.784, 3.139, 14.803], [1.885, 3.509, 13.198], [5.581, 7.437, 15.186], [4.064, 1.634, 16.738], [1.843, 9.014, 10.003], [9.86, 2.21, 10.208], [0.537, 8.753, 15.224], [8.672, 0.837, 10.15], [7.541, 6.41, 15.419], [0.125, 4.417, 11.886], [5.031, 3.294, 15.195], [8.81, 1.263, 17.091], [6.403, 4.555, 17.117], [1.836, 8.712, 13.508]]}, "notes_on_the_results": {"known_limit": "Where our DFT code holds a lanthanide's 4f shell in the core, it uses pslibrary's PAW files with an added f projector. That projector was set by agreement with VASP, so a repeat in VASP isn't wholly independent. "}, "run_times": ["melt and quench of 2 cells with the learned potential PET-MAD, 64 runs (160 atoms): 2,082 to 7,195 s each on 4 vCPUs (AMD EPYC, Intel Xeon).", "r²SCAN relaxation in our DFT code, 128 runs (160 atoms): 103 to 866 s each on 16 vCPUs (AMD EPYC, Intel Xeon).", "HSE06 single point in our DFT code, 4 runs (160 atoms): 633 to 886 s each on 16 vCPUs (AMD EPYC, Intel Xeon)."]}